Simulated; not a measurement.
{"formula": "CuSiO3", "space_group": "Pmma", "property": "Raman spectrum", "method": {"name": "harmonic modes at Γ, from force constants by displacements in r²SCAN+rVV10, and Raman tensors by perturbation theory in PBEsol, with Placzek's formula for a powder's areas at 532 nm and 300 K, off resonance", "program": "The DFT code, with our own scripts for the modes, their symmetries and their areas", "known_error": "In our tests on 11 magnets with a gap, ten of them with a U, half of 62 measured Raman lines were met within 1.2%, and nine in ten within 3.8%."}, "notes": ["Strongest means of largest area. Widths aren't calculated, and a narrow line may stand taller.", "At third order the DFT code takes a magnet only in a GGA without a U, whose gap is usually far too narrow, and the response may then be several times too large. So the lines' areas, the permittivity and any longitudinal frequency are unsettled, and nothing that rests on them counts as a value.", "Only a few kinds of bond are examined in naming a mode's motion, so it may also stretch others.", "Scattering by magnons is left out.", "Wavevectors q are in the reciprocal axes of the conventional cell.", "The remaining notes are on the crystal's structure and ground state.", "A non-collinear magnetic order, of which none was calculated, may be lower.", "Without a U, the gap in r²SCAN+rVV10 of a compound with moments on an open d shell can be several times too narrow.", "r²SCAN+rVV10 can choose the wrong magnetic order, or give one to a crystal that really has none."], "caution": "Some of these results are doubtful; see the notes after them.", "structure": {"cell": {"a": 8.578, "b": 2.833, "c": 4.613}, "sites": [["Cu", "2a", 0, 0, 0], ["Si", "2f", 0.25, 0.5, 0.4125], ["O", "2e", 0.25, 0, 0.6014], ["O", "4j", 0.0937, 0.5, 0.2165]], "relaxed_in": "r²SCAN+rVV10", "starting_structure": "a calculated one from the Materials Project"}, "values": {"lines_allowed_by_symmetry": 12, "strongest_line_cm-1": null, "strongest_line_percent_of_area": null, "strongest_line_efficiency_1e-9_per_cm_per_sr": null, "total_efficiency_1e-9_per_cm_per_sr": null, "lines": [{"frequency_cm-1": 137, "symmetry": "B2g", "area_percent_of_strongest": null, "kinetic_energy_and_motion": "O 87%"}, {"frequency_cm-1": 175, "symmetry": "B3g", "area_percent_of_strongest": null, "kinetic_energy_and_motion": "Si 58%, O 42%"}, {"frequency_cm-1": 245, "symmetry": "Ag", "area_percent_of_strongest": null, "kinetic_energy_and_motion": "O 62%, Si 38%"}, {"frequency_cm-1": 258, "symmetry": "B2g", "area_percent_of_strongest": null, "kinetic_energy_and_motion": "O 80%, Si 20%"}, {"frequency_cm-1": 365, "symmetry": "Ag", "area_percent_of_strongest": null, "kinetic_energy_and_motion": "O 91%"}, {"frequency_cm-1": 424, "symmetry": "B1g", "area_percent_of_strongest": null, "kinetic_energy_and_motion": "O 100%"}, {"frequency_cm-1": 473, "symmetry": "B3g", "area_percent_of_strongest": null, "kinetic_energy_and_motion": "O 90%"}, {"frequency_cm-1": 568, "symmetry": "B2g", "area_percent_of_strongest": null, "kinetic_energy_and_motion": "O 71%, Si 29%"}, {"frequency_cm-1": 711, "symmetry": "Ag", "area_percent_of_strongest": null, "kinetic_energy_and_motion": "O 68%, Si 32%"}, {"frequency_cm-1": 867, "symmetry": "B3g", "area_percent_of_strongest": null, "kinetic_energy_and_motion": "O 67%, Si 33%; stretches Si–O"}, {"frequency_cm-1": 986, "symmetry": "Ag", "area_percent_of_strongest": null, "kinetic_energy_and_motion": "O 79%, Si 21%; stretches Si–O"}, {"frequency_cm-1": 1085, "symmetry": "B2g", "area_percent_of_strongest": null, "kinetic_energy_and_motion": "O 62%, Si 38%; stretches Si–O"}], "optical_modes_by_where_symmetry_allows_them": {"Raman": "4Ag + B1g + 4B2g + 3B3g", "infrared": "5B1u + 3B2u + 5B3u", "neither Raman nor infrared": "2Au"}, "mean_electronic_permittivity_in_PBEsol": null}, "ground_state": {"method": "r²SCAN+rVV10", "program": "dft", "energy_above_hull_meV_per_atom": 56, "magnetic_order": "antiferromagnetic"}, "notes_on_the_results": {"notes": ["By the unsettled areas, the line of largest area, at 986 cm⁻¹ and of symmetry Ag, has an efficiency of 1075 × 10⁻⁹ per cm and steradian, and 41% of the area of all the lines. Together, they have 2616 × 10⁻⁹ per cm and steradian.", "In the vibration at 986 cm⁻¹, with the largest move of an atom taken as 0.1 Å, the first-order changes of length include −0.03 to +0.13 Å for Si–O (1.62 to 1.66 Å long, and changing most at 1.62) and −0.07 Å for Cu–O (1.91 Å long).", "With a least direct gap of only 0.70 eV in PBEsol, the Raman strengths are rough, and in our test a gap of 1.2 eV gave ZnO the wrong strongest line. They grow fast as a gap narrows, so any error in the gap shows in them, and a laser of 2.33 eV that is near the real gap, or above it, gives other strengths, by resonance.", "Its harmonic spectrum, by frozen waves in a larger cell than the primitive one, has a mode of 14i cm⁻¹ at q = (0, 1/4, 0), so the crystal may distort at 0 K, and all of this is for the undistorted structure.", "The remaining notes are on the crystal's structure and ground state.", "An estimate puts this formula's other structure higher. It rests on a stored DFT result in the DFT code's r²SCAN, shifted by a fit to the scale of the DFT code's r²SCAN+rVV10. Only the shift depends on a structure that a learned potential relaxed."]}, "run_times": {"this_property": ["r²SCAN+rVV10 finite-difference Γ-point phonons with their ground state (40 atoms, 36 k-points, spin-polarised): 91 min on 16 vCPUs (AMD EPYC).", "PBEsol single point (40 atoms, 36 k-points, spin-polarised): 20 s on 4 vCPUs (AMD EPYC).", "PBEsol single point (40 atoms, 96 k-points, spin-polarised): 24 s on 16 vCPUs (AMD EPYC).", "PBEsol DFPT Raman tensors and χ⁽²⁾ with their ground state (40 atoms, 48 k-points, 4×4×4 k-mesh for the field's response in a reduced basis, spin-polarised): 51 min on 16 vCPUs (AMD EPYC).", "PBEsol single point with band energies, 2 runs (40 atoms, 96 k-points, spin-polarised): 27 s (bands at 12 k-points) and 50 s (bands at 71 k-points) on 16 vCPUs (AMD EPYC).", "Together these used 39 vCPU-hours."]}}